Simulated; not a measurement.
{"formula": "YAg3Sc2Se6", "space_group": "C2/m", "property": "relaxed structure and formation energy", "method": {"name": "r²SCAN", "program": "dft", "known_error": "On compounds other than oxides and halides in our tests, it missed measured formation enthalpies by 0.06 eV per atom and volumes by 1.6% on average. Its competing phases and elements may have used any of our builds. Put on one zero, their energies agreed within 0.13 meV per atom in nine of ten, but about one magnetic run in fifty ended in another state."}, "notes": ["A learned potential took the relaxation's first steps, and DFT finished it. No distortion of lower symmetry was looked for, except any that an order of spins or orbitals brings, so the crystal may be unstable against one.", "The hull is built from a list of measured and predicted phases of these elements, in the same method. Most of those were relaxed by a learned potential and then loosely by DFT, which in a few left the potential's cell as it was.", "In our tests the cohesive energies of 22 transition metals missed by 0.4 eV per atom on average, and a compound carries its elements' errors in proportion.", "A label such as Ag1 counts that element's sites, in the structure's order.", "Our list of phases has no other structure of this formula, so none was compared.", "r²SCAN puts Cu's and Ag's filled d levels too high, so such a compound's gap is typically 0.6 to 1.1 eV too narrow, and can close."], "structure": {"cell": {"a": 6.938, "b": 12.028, "c": 6.929, "beta": 109.3}, "sites": [["Ag", "2a", 0, 0, 0], ["Ag", "4g", 0, 0.3396, 0], ["Y", "2d", 0, 0.5, 0.5], ["Sc", "4h", 0, 0.1681, 0.5], ["Se", "4i", 0.2307, 0, 0.7355], ["Se", "8j", 0.249, 0.1733, 0.2651]], "relaxed_in": "r²SCAN", "before_relaxation": {"source": "a calculated one from the Alexandria database", "space_group": "C2/m", "cell": {"a": 6.976, "b": 12.097, "c": 6.948, "beta": 109.39}, "sites": [["Ag", "2a", 0, 0, 0], ["Ag", "4g", 0, 0.3403, 0], ["Y", "2d", 0, 0.5, 0.5], ["Sc", "4h", 0, 0.1683, 0.5], ["Se", "4i", 0.2303, 0, 0.7355], ["Se", "8j", 0.2486, 0.1735, 0.2646]]}}, "values": {"formation_energy_eV_per_atom": -1.291, "energy_above_hull_meV_per_atom": 42, "cohesive_energy_eV_per_atom": 4.29, "band_gap_eV": 1.46, "gap_is_direct": false, "least_direct_gap_eV": 1.66, "density_g_per_cm3": 5.94, "volume_Å3_per_atom": 22.74, "magnetic_order": "none", "dimensions_of_bonding": 3, "is_polar": false, "nearest_neighbours_Å": {"Sc–Se": 2.73, "Ag–Se": 2.8, "Y–Se": 2.86}, "neighbours": {"Ag1": "6 Se (2 at 2.80 and 4 at 2.93 Å) [AgSe₆ octahedron, angles 86 to 94°]", "Ag2": "6 Se (2 at 2.87, 2 at 2.88 and 2 at 2.92 Å) [AgSe₆ octahedron, angles 85 to 96°]", "Y": "6 Se at 2.86 Å [YSe₆ octahedron, angles 86 to 94°]", "Sc": "6 Se (2 at 2.73, 2 at 2.74 and 2 at 2.75 Å) [ScSe₆ octahedron, angles 86 to 92°]", "Se1": "2 Sc at 2.75 Å, 3 Ag (1 at 2.80 and 2 at 2.88 Å) and 1 Y at 2.86 Å", "Se2": "2 Sc at 2.73 and 2.74 Å, 1 Y at 2.86 Å and 3 Ag (1 at 2.87, 1 at 2.92 and 1 at 2.93 Å)"}, "shortest_distances_of_other_pairs_Å": {"Ag–Ag": 3.86, "Ag–Y": 3.97, "Sc–Sc": 3.99, "Y–Sc": 3.99}, "lowest_mixture_of_other_formulas": [{"formula": "AgScSe2", "space_group": "P-3m1", "share_of_atoms": 0.667, "formation_energy_eV_per_atom": -1.281, "structure_is_from": "the Materials Project"}, {"formula": "YAgSe2", "space_group": "P-42_1m", "share_of_atoms": 0.333, "formation_energy_eV_per_atom": -1.434, "structure_is_by_analogy": true}], "energy_above_that_mixture_meV_per_atom": 42}, "notes_on_the_results": {"notes": ["Through its 6 Se, each Ag shares edges with 6 Ag, 2 Y and 4 Sc, and corners with 2 Y and 4 Sc. Through its 6 Se, Y shares edges with 6 Ag and 6 Sc, and corners with 6 Ag. Through its 6 Se, Sc shares edges with 6 Ag, 3 Y and 3 Sc, and corners with 6 Ag.", "The formation energy is relative to fcc Ag, hcp Y (ferromagnetic in r²SCAN, unlike the real metal; the moments lower that metal by about 40 meV per Y atom), hcp Sc (ferromagnetic in r²SCAN, unlike the real metal; the moments lower that metal by about 40 meV per Sc atom) and trigonal Se.", "No moments survive from a start with parallel spins.", "The band gap is indirect, from the zone-boundary point k = (0, 0, 0.5) to the zone-boundary point k = (0, 1, 0). The least direct gap lies at a point near k = (0, 0.78, 0). Here k is in the reciprocal axes of the conventional cell."]}, "run_times": {"relaxation_and_ground_state": ["The learned potential PET-MAD, first guess at the structure, which DFT may not use (12 atoms): 16 s on 4 vCPUs (AMD EPYC).", "r²SCAN single point, 2 runs (12 atoms): 24 s (36 k-points, spin-polarised) and 25 s (135 k-points) on 4 vCPUs (AMD EPYC).", "r²SCAN relaxation (12 atoms, 36 k-points, 4 steps): 15 s on 4 vCPUs (AMD EPYC).", "r²SCAN single point with band energies (12 atoms, 36 k-points, bands at 66 k-points): 8 s on 16 vCPUs (AMD EPYC).", "r²SCAN single point with band energies, 4 runs (12 atoms, 36 k-points): from 12 s (bands at 8 k-points) to 22 s (bands at 52 k-points) on 4 vCPUs (AMD EPYC), summing to 71 s.", "Together these used 12 vCPU-minutes."]}}